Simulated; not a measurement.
{"formula": "Cu3Ta7O19", "space_group": "P6_3/m", "property": "orbital make-up of the electronic states", "method": {"name": "r²SCAN, with Löwdin's projections of the states", "program": "our DFT code", "known_error": "In our tests on 61 crystals, our DFT code and VASP agreed within 0.05 eV on a centre and 1 point on a share nine times in ten, but another choice of orbitals often changes a share by 10 to 60% of itself, and typically moves a centre by 0.1 eV, or by 0.3 for an early metal's d and 0.7 for a metal's p."}, "notes": ["Our DFT code projects the states on free atoms' orbitals, made orthogonal by Löwdin's method, and our own script averages over energy, so counts and shares are approximate.", "A shell's centre is the mean energy of the middle 80% of its filled states, over all its element's atoms, and its marks are the means around their 10% and 90% points. Its count includes its share of the bonds, so a formally empty shell has one too.", "What a shell has below the lowest energy that is counted, as in the 2s bands of N, O and F, is left out, so its count can be short.", "Energies are from the valence-band top, and states are counted down to −12 eV. A shell may have gaps between its marks, so its centre is a mean and needn't be a level. Weight in a distant band can pull a mark far out, and the centre too.", "The shares of the highest filled and the lowest empty state are means over any states that are degenerate with them. Those within 0.3 eV can differ, since a flatter band nearby can outweigh that state.", "The rest of the states lies in shells that aren't named, such as most elements' outer s, or in no orbital, as between the atoms. Most metals' empty p shells aren't projected on, so their neighbours' counts and shares take in part of that weight.", "These states are calculated without spin–orbit coupling, which would split Ta 5d.", "The remaining notes are on the crystal's structure and ground state.", "r²SCAN binds monovalent Cu in oxides too weakly against divalent Cu and the metal, by about 0.1 eV for each Cu atom in our test against measurement. So it makes Cu₂O unstable against CuO and Cu, though the real one is stable.", "r²SCAN puts Cu's and Ag's filled d levels too high, so such a compound's gap is typically 0.8 to 1.5 eV too narrow, and can close."], "values": {"filled_shells": {"Cu 3d": {"electrons_per_atom": 9.7, "centre_eV": -1.1, "lower_mark_eV": -3.0, "upper_mark_eV": -0.5}, "Ta 5d": {"electrons_per_atom": 2.3, "centre_eV": -5.8, "lower_mark_eV": -7.5, "upper_mark_eV": -3.3}, "O 2p": {"electrons_per_atom": 4.9, "centre_eV": -4.55, "lower_mark_eV": -7.1, "upper_mark_eV": -2.4}}, "shares_within_0.3_eV_of_the_valence_band_top_percent": {"Cu 3d": 71, "O 2p": 15, "Ta 5d": 3, "the rest": 11}, "shares_within_0.3_eV_of_the_conduction_band_bottom_percent": {"Ta 5d": 91, "O 2p": 6, "Cu 3d": 1, "the rest": 2}, "shares_of_the_highest_filled_state_percent": {"Cu 3d": 70, "O 2p": 18, "Ta 5d": 3, "the rest": 9}, "shares_of_the_lowest_empty_state_percent": {"Ta 5d": 95, "O 2p": 4, "the rest": 1}}, "structure": {"cell": {"a": 6.229, "c": 20.213}, "sites": [["Cu", "6g", 0.5, 0, 0], ["Ta", "2b", 0, 0, 0], ["Ta", "12i", 0.0295, 0.3354, 0.1566], ["O", "4e", 0, 0, 0.1623], ["O", "4f", "1/3", "2/3", 0.1376], ["O", "6h", 0.0749, 0.362, 0.25], ["O", "12i", 0.029, 0.2773, 0.0563], ["O", "12i", 0.0855, 0.4196, 0.6543]], "relaxed_in": "r²SCAN", "starting_structure": "a calculated one from the Materials Project"}, "ground_state": {"method": "r²SCAN", "program": "our DFT code", "energy_above_hull_meV_per_atom": 20, "magnetic_order": "none"}, "run_times": {"this_property": ["Our DFT code, r²SCAN single point with density of states (58 atoms, 75 k-points, 363-point k-mesh for the density of states): 91 s on 16 vCPUs (AMD EPYC)."]}}